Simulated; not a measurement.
{"formula": "BaRuSi", "space_group": "Cmcm", "property": "electric field gradients and quadrupole couplings", "method": {"name": "r²SCAN+rVV10", "program": "dft", "known_error": "In our tests on 74 crystals, none a known magnet or with a U, 83 quadrupole couplings lay typically 10% from the measured ones, but small ones can be far off, and in four salts with nearly degenerate d orbitals Fe's Mössbauer splittings were mostly 1.6 to 3 times too large."}, "notes": ["The gradients are for atoms at rest. Vzz is the tensor's principal value of largest size. A coupling is the size of eQVzz/h, for the isotope's tabulated quadrupole moment Q (Stone, IAEA, INDC(NDS)-0833, 2021).", "The gradients are those of the magnetic state, whose order, uneven filling of the orbitals or slight distortion can give a site a gradient or an asymmetry that the structure's symmetry forbids. Where it makes a site's atoms differ, the largest is given. An NQR line leaves out the hyperfine field of that order, which would split it."], "caution": "Some of these results are doubtful; see the notes after them.", "structure": {"cell": {"a": 4.254, "b": 19.082, "c": 4.288}, "sites": [["Ba", "4c", 0, 0.1116, 0.25], ["Ru", "4c", 0, 0.7497, 0.25], ["Si", "4c", 0, 0.3031, 0.25]], "relaxed_in": "r²SCAN+rVV10", "starting_structure": "a calculated one from the Alexandria database"}, "values": {"sites": {"Ba": {"Vzz_1e21_V_per_m2": -3.02, "asymmetry": 0.44, "Vzz_axis": "along b (towards a neighbouring Si)", "isotope": "137Ba", "quadrupole_coupling_size_MHz": 17.3, "highest_NQR_line_MHz": 8.9}, "Ru": {"Vzz_1e21_V_per_m2": 9.95, "asymmetry": 0.06, "isotope": "101Ru", "quadrupole_coupling_size_MHz": 111, "highest_NQR_line_MHz": 33.2}, "Si": {"Vzz_1e21_V_per_m2": 2.07, "asymmetry": 0.05}}}, "ground_state": {"method": "r²SCAN+rVV10", "program": "dft", "energy_above_hull_meV_per_atom": 8, "magnetic_order": "ferromagnetic", "kind_of_order_is_decided_in_this_method": false}, "notes_on_the_results": {"notes": ["At Ru and Si, a coarser mesh of k-points may change the gradient by up to a quarter, or by 0.04 × 10²¹ V/m² where it is small.", "The remaining notes are on the crystal's structure and ground state.", "The crystal lies 8 meV per atom above another structure of this formula, one from OQMD in space group P4/nmm.", "The magnetic order is undecided, since no order with opposed spins was tried. DFT often gives a metal weak moments that the real one lacks, so this one's may not be real."]}, "run_times": {"this_property": ["r²SCAN+rVV10 single point with electric field gradients, 2 runs (6 atoms, spin-polarised): 42 s (1,200 k-points) and 85 s (2,560 k-points) on 16 vCPUs (AMD EPYC)."]}}